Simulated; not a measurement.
{"formula": "BaAl3Si", "space_group": "I4mm", "property": "relaxed structure and formation energy", "method": {"name": "r²SCAN", "program": "dft", "known_error": "On alloys and other crystals with few anions or none in our tests, it missed measured formation enthalpies by 0.05 eV per atom and volumes by 1.5% on average. Its competing phases and elements may have used any of our builds. Put on one zero, their energies agreed within 0.13 meV per atom in nine of ten, but about one magnetic run in fifty ended in another state."}, "notes": ["A learned potential took the relaxation's first steps, and DFT finished it. No distortion of lower symmetry was looked for, except any that an order of spins or orbitals brings, so the crystal may be unstable against one.", "The hull is built from a list of measured and predicted phases of these elements, in the same method. Most of those were relaxed by a learned potential and then loosely by DFT, which in a few left the potential's cell as it was.", "The states at the Fermi level are averaged over about 0.1 eV.", "A label such as Al1 counts that element's sites, in the structure's order.", "The formation energy is relative to bcc Ba, fcc Al and diamond Si.", "Our list of phases has no other structure of this formula, so none was compared."], "values": {"formation_energy_eV_per_atom": -0.276, "energy_above_hull_meV_per_atom": 48, "cohesive_energy_eV_per_atom": 3.77, "band_gap_eV": 0.0, "states_at_fermi_level_per_eV_per_atom": 0.31, "unenhanced_sommerfeld_coefficient_mJ_per_K2_per_mol_of_atoms": 0.74, "density_g_per_cm3": 3.64, "volume_Å3_per_atom": 22.48, "magnetic_order": "none", "dimensions_of_bonding": 3, "is_polar": true, "nearest_neighbours_Å": {"Al–Si": 2.63, "Ba–Al": 3.49}, "neighbours": {"Ba": "12 Al (4 at 3.49, 4 at 3.50 and 4 at 3.56 Å) and 4 Si at 3.49 Å [1 more Si at 4.06 Å]", "Al1": "1 Si at 2.63 Å, 4 Al at 2.68 Å and 4 Ba at 3.50 Å", "Al2": "2 Si at 2.65 Å, 6 Al (2 at 2.68 and 4 at 3.24 Å) and 4 Ba (2 at 3.49 and 2 at 3.56 Å)", "Si": "5 Al (1 at 2.63 and 4 at 2.65 Å) and 4 Ba at 3.49 Å [1 more Ba at 4.06 Å]"}, "lowest_mixture_of_other_formulas": [{"formula": "BaAl4", "space_group": "I4/mmm", "share_of_atoms": 0.5, "formation_energy_eV_per_atom": -0.28, "structure_is_from": "the Materials Project"}, {"formula": "BaAl2Si2", "space_group": "Pnma", "share_of_atoms": 0.5, "formation_energy_eV_per_atom": -0.369, "structure_is_from": "the Materials Project"}], "energy_above_that_mixture_meV_per_atom": 48}, "structure": {"cell": {"a": 4.579, "c": 10.721}, "sites": [["Ba", "2a", 0, 0, 0], ["Al", "2a", 0, 0, 0.3755], ["Al", "4b", 0, 0.5, 0.2451], ["Si", "2a", 0, 0, 0.621]], "relaxed_in": "r²SCAN", "before_relaxation": {"source": "a calculated one from the Alexandria database", "space_group": "I4mm", "cell": {"a": 4.599, "c": 10.727}, "sites": [["Ba", "2a", 0, 0, 0], ["Al", "2a", 0, 0, 0.3762], ["Al", "4b", 0, 0.5, 0.2449], ["Si", "2a", 0, 0, 0.6205]]}}, "notes_on_the_results": {"notes": ["The relaxed crystal is itself among the listed phases, one from Alexandria.", "No moments survive from a start with parallel spins."]}, "run_times": {"relaxation_and_ground_state": ["The learned potential PET-MAD, first guess at the structure, which DFT may not use (5 atoms): 16 s on 4 vCPUs (AMD EPYC).", "r²SCAN single point, 4 runs (5 atoms): from 6 s (288 k-points, spin-polarised, light settings) to 11 s (288 k-points, light settings) on 4 vCPUs, summing to 31 s.", "r²SCAN relaxation (5 atoms, 400 k-points, 5 steps): 12 s on 4 vCPUs (Intel Xeon 6975P-C).", "r²SCAN single point with band energies (5 atoms, 400 k-points, bands at 184 k-points): 46 s on 4 vCPUs (Intel Xeon).", "Together these used 7.0 vCPU-minutes."]}}